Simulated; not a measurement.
{"formula": "Ta2Cr3Cu", "space_group": "P6_3/mmc", "property": "Bader charges", "method": {"name": "r²SCAN, with Bader's analysis of the density", "program": "our DFT code", "known_error": "In our tests on over 100 crystals, our DFT code's and VASP's mean charges of an element differed by 0.01 e in the median, and by about 0.3 e at most, in perchlorates, where our DFT code's match a calculation with all the electrons."}, "notes": ["A Bader charge is not an oxidation state: in a salt it's usually smaller, and in an alloy it also counts how the atoms share the space.", "Our own script averages the atoms' charges, and gives any maximum of the density on a bond between two like atoms of a non-metal or metalloid to those atoms.", "Electrons between the atoms, as in an electride, count as an atom's unless the density has a maximum there.", "The values leave out spin–orbit coupling.", "The remaining notes are on the crystal's structure and ground state.", "r²SCAN puts the magnetic metals Cr, Fe and Co too low in energy beside many of their compounds, so one that has been made can seem unstable, most of all where that element is among its competing phases.", "r²SCAN can give a metal moments that are too large, or that the real one lacks, and can choose the wrong order."], "caution": "The crystal's structure or ground state is in some doubt; see the notes after the results.", "structure": {"cell": {"a": 4.769, "c": 8.295}, "sites": [["Ta", "4f", "1/3", "2/3", 0.0659], ["Cr", "6h", 0.8289, 0.6578, 0.25], ["Cu", "2a", 0, 0, 0]], "relaxed_in": "r²SCAN", "starting_structure": "a calculated one from the Materials Project"}, "values": {"mean_charges_e": {"Ta": 0.7, "Cr": -0.17, "Cu": -0.88}, "mean_basin_volumes_Å3": {"Ta": 15.5, "Cr": 12.4, "Cu": 13.4}}, "ground_state": {"method": "r²SCAN", "program": "our DFT code", "energy_above_hull_meV_per_atom": 114, "magnetic_order": "ferrimagnetic", "kind_of_order_is_decided_in_this_method": false}, "notes_on_the_results": {"notes": ["The remaining notes are on the crystal's structure and ground state.", "In its magnetic order, a distortion strains the crystal by up to 0.4%, which is averaged out in the structure that is given."]}, "run_times": {"this_property": ["Our DFT code, r²SCAN single point with Bader charges (12 atoms, 540 k-points, spin-polarised): 98 s on 16 vCPUs (Intel Xeon)."]}}